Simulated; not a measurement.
{"material": "amorphous Al₀.₆Si₀.₄O₁.₇ on monolayer MoTe₂", "family": "amorphous insulators on monolayer channels", "design": {"channel": "MoTe2", "host": "Al", "guest": "Si", "share": 0.4, "nitrogen": 0}, "what": "one periodic stack of amorphous Al₀.₆Si₀.₄O₁.₇ and monolayer MoTe₂, with two interfaces", "formula": "Al36Mo12H8O106Si24Te24", "method": "A stack is periodic, with one perfect trigonal prismatic sheet of 12 formula units between the two faces of a film of the insulator. The film was melted and quenched alone by the learned potential PET-MAD, with every mass set to 25 u, and four hydrogens on each face, which extra anions balance (two H₂O in an oxide). Restraints kept it within 21 Å, the anions apart, and each hydrogen on an anion near its face. That potential, with D3's dispersion, laid the sheet on the film and set the stack's height. Then r²SCAN+rVV10 relaxed its atoms for up to about eight steps at Γ, and r²SCAN at one other k-point lined up the sheet and the film's middle by the potentials at their atoms. The insulator's edges are medians over 6 cells of the glass alone, which PET-MAD quenched and r²SCAN relaxed. They are from PBE0 with 1/ε∞ of exact exchange, in one snapshot of PET-MAD's zero-point and 300 K vibrations. The sheet is cut from the 2H crystal, as r²SCAN+rVV10 relaxes that. Its edges are the free sheet's in HSE06, each moved as spin–orbit coupling moves r²SCAN's. The code is our DFT code, but for the crystal, the spin–orbit shifts and the glass's ε∞, which are VASP's.", "check_against_measurements": {"summary": "This method failed its check, against 20 barriers for holes by photoemission on MoS₂ and WS₂ of one or more layers. A change of insulator was 1.31 eV off (root mean square), where 0.5 was allowed and predicting no change gives 1.28. The values were 1.0 eV off, and the worst, one each of TiO₂ and ZnO, 2.5 eV. Three changes of channel on silica were 0.95 eV off, against 0.57. Six conduction edges by internal photoemission were from 0.4 eV too low to 1.4 eV too high. These figures are from before hydrogen was tethered to the anions in the melt. The channel's gap, which the barrier for electrons subtracts, is unchecked, as are the density, the permittivity and the bonds.", "properties": {}}, "caveats": ["The barriers rest on the dipoles of the film's faces, which the potential and the assumed amount of hydrogen set, and the standard errors leave that out. The potential feels no long-range field, and nothing keeps a film unpolarised. So a stack's barriers are for the film's middle, between faces whose own can differ by 2 eV. An insulator that is grown on a sheet may meet it quite differently, and its screening of the sheet's gap isn't included.", "A stack has a gap if r²SCAN gives it over 0.3 eV at its one k-point. The others are averaged in, and the mean is unsound if they are the majority.", "By our own rule, a cell is partly crystallised if its cations' strongest Bragg peak is over half a perfect crystal's. Glassy ones have 0.15 to 0.4 of it, and some lie between.", "The hybrid's gaps of these glasses can miss those of real films by about 2 eV either way. Silica's is 9.9 eV against a measured 8.9 (Afanas'ev and Stesmans, 2000).", "The quick quench leaves defects in some films, such as molecules of water, or silicon with under four anions."], "this_stack": {"electron_barrier_ev": 1.712, "hole_barrier_ev": 5.057, "r2scan_gap_at_one_k_point_ev": 1.533}, "mean_of_all_stacks": {"electron_barrier_ev": 1.752, "hole_barrier_ev": 5.015, "percent_with_a_gap": 100.0}, "partly_crystallised": false, "strongest_bragg_peak_of_the_cations": 0.13, "closest_pair_across_without_hydrogen": {"atoms": "Te–O", "angstrom": 3.2}, "hydrogens_on_no_anion": 0, "oxygens_with_two_or_more_hydrogens": 0, "silicons_with_under_four_anions": 0, "quench_ps": 13.8, "structure_from_learned_potential": {"lattice_angstrom": [[12.271, 0.0, 0.0], [-6.135, 10.627, 0.0], [0.0, 0.0, 28.392]], "sites_fractional": [["Mo", 0.17, 0.6862, 0.0602], ["Te", 0.8374, 0.3534, 0.997], ["Te", 0.8357, 0.3534, 0.1237], ["Mo", 0.3364, 0.0196, 0.0605], ["Te", 0.0026, 0.6859, 0.9973], ["Te", 0.0029, 0.6854, 0.1235], ["Mo", 0.1699, 0.1864, 0.0613], ["Te", 0.8368, 0.8542, 0.9978], ["Te", 0.8347, 0.8517, 0.1239], ["Mo", 0.3359, 0.5192, 0.0595], ["Te", 0.0035, 0.1866, 0.9987], ["Te", 0.0028, 0.1863, 0.1244], ["Mo", 0.5041, 0.856, 0.0584], ["Te", 0.1683, 0.5183, 0.9969], ["Te", 0.1716, 0.5205, 0.1237], ["Mo", 0.5039, 0.3541, 0.0602], ["Te", 0.169, 0.0192, 0.9978], ["Te", 0.17, 0.0193, 0.1241], ["Mo", 0.67, 0.6857, 0.0596], ["Te", 0.3355, 0.3511, 0.9971], ["Te", 0.338, 0.355, 0.1237], ["Mo", 0.8363, 0.0203, 0.0611], ["Te", 0.5031, 0.6857, 0.9961], ["Te", 0.5037, 0.6901, 0.1206], ["Mo", 0.6708, 0.1868, 0.0601], ["Te", 0.3347, 0.8531, 0.9963], ["Te", 0.3382, 0.8533, 0.123], ["Mo", 0.8355, 0.5196, 0.0602], ["Te", 0.5033, 0.1862, 0.9972], ["Te", 0.5037, 0.1869, 0.1233], ["Mo", 0.0027, 0.8526, 0.0611], ["Te", 0.6699, 0.5189, 0.9962], ["Te", 0.6692, 0.5205, 0.1235], ["Mo", 0.003, 0.3533, 0.061], ["Te", 0.673, 0.0222, 0.9961], ["Te", 0.6683, 0.0192, 0.1236], ["O", 0.9281, 0.7867, 0.8901], ["O", 0.167, 0.6494, 0.5328], ["Si", 0.5901, 0.4176, 0.4816], ["O", 0.0514, 0.8361, 0.3281], ["O", 0.3241, 0.9984, 0.3128], ["O", 0.8181, 0.6842, 0.7047], ["O", 0.136, 0.2304, 0.426], ["Al", 0.4858, 0.1031, 0.3166], ["Al", 0.9565, 0.9746, 0.6248], ["O", 0.0598, 0.2905, 0.6436], ["O", 0.6952, 0.7228, 0.2686], ["O", 0.4697, 0.5137, 0.3023], ["Al", 0.175, 0.1518, 0.5362], ["O", 0.6035, 0.6386, 0.6526], ["O", 0.0862, 0.9777, 0.8206], ["O", 0.566, 0.4278, 0.623], ["O", 0.7054, 0.6092, 0.5608], ["O", 0.1775, 0.1172, 0.7422], ["Al", 0.9256, 0.6919, 0.7442], ["Si", 0.7771, 0.1968, 0.6999], ["Si", 0.8824, 0.3741, 0.6171], ["O", 0.8657, 0.3378, 0.6751], ["Si", 0.5743, 0.5911, 0.2584], ["O", 0.3687, 0.2638, 0.3888], ["O", 0.0498, 0.375, 0.4061], ["O", 0.8608, 0.8089, 0.6118], ["O", 0.4125, 0.4595, 0.5793], ["Si", 0.0018, 0.2226, 0.5933], ["O", 0.0648, 0.0425, 0.4984], ["O", 0.4461, 0.8638, 0.5387], ["O", 0.605, 0.4777, 0.2476], ["Al", 0.5899, 0.752, 0.6906], ["O", 0.2993, 0.084, 0.4596], ["Al", 0.7985, 0.1075, 0.4698], ["O", 0.6913, 0.0029, 0.3688], ["Al", 0.9226, 0.8404, 0.3679], ["O", 0.6053, 0.4319, 0.7912], ["Al", 0.8302, 0.4366, 0.7242], ["Al", 0.2679, 0.9285, 0.4465], ["O", 0.757, 0.2699, 0.7464], ["O", 0.2882, 0.0018, 0.7806], ["O", 0.4425, 0.7328, 0.691], ["Al", 0.5062, 0.0677, 0.6607], ["Al", 0.255, 0.0084, 0.6042], ["O", 0.9748, 0.5803, 0.7096], ["O", 0.7443, 0.3472, 0.8354], ["O", 0.4989, 0.4588, 0.7087], ["O", 0.8476, 1.0, 0.4552], ["Si", 0.8085, 0.0076, 0.3382], ["O", 0.1705, 0.0697, 0.3464], ["O", 0.8438, 0.7643, 0.7975], ["O", 0.8021, 0.2263, 0.2351], ["O", 0.1164, 0.1421, 0.8997], ["Si", 0.1465, 0.9696, 0.772], ["Al", 0.3023, 0.417, 0.2911], ["O", 0.6295, 0.6929, 0.7425], ["O", 0.9958, 0.5175, 0.6199], ["Al", 0.0565, 0.7247, 0.3704], ["O", 0.8983, 0.6841, 0.3869], ["Al", 0.4732, 0.7389, 0.5545], ["O", 0.3848, 0.6174, 0.5156], ["Si", 0.3269, 0.6467, 0.6578], ["O", 0.962, 0.2287, 0.8861], ["Al", 0.6894, 0.208, 0.8054], ["O", 0.7137, 0.898, 0.6783], ["O", 0.4827, 0.0892, 0.5234], ["O", 0.2077, 0.8559, 0.5662], ["O", 0.1793, 0.5972, 0.4407], ["Al", 0.4391, 0.4552, 0.6466], ["O", 0.672, 0.4309, 0.3843], ["O", 0.2975, 0.2891, 0.669], ["O", 0.1998, 0.3242, 0.3368], ["Al", 0.2328, 0.5839, 0.4948], ["Si", 0.4268, 0.0854, 0.7583], ["O", 0.4054, 0.9245, 0.4554], ["Al", 0.9954, 0.7926, 0.6011], ["Al", 0.8212, 0.6676, 0.5148], ["O", 0.665, 0.1086, 0.6664], ["Si", 0.9408, 0.9481, 0.4666], ["O", 0.6664, 0.8183, 0.8258], ["O", 0.9418, 0.1274, 0.3525], ["O", 0.4933, 0.6051, 0.216], ["Al", 0.4991, 0.3712, 0.287], ["Al", 0.7611, 0.9823, 0.8207], ["Si", 0.7274, 0.1371, 0.2803], ["Si", 0.1875, 0.2522, 0.7727], ["O", 0.078, 0.5983, 0.3612], ["Si", 0.8376, 0.9932, 0.7069], ["O", 0.5277, 0.2158, 0.6491], ["O", 0.2979, 0.1267, 0.5601], ["O", 0.515, 0.4934, 0.4945], ["Si", 0.0563, 0.5153, 0.4091], ["O", 0.8424, 0.5359, 0.7763], ["Si", 0.5049, 0.9848, 0.4984], ["Al", 0.2618, 0.2003, 0.4398], ["Si", 0.6377, 0.3543, 0.6416], ["O", 0.1954, 0.6348, 0.6737], ["O", 0.3153, 0.5048, 0.658], ["Al", 0.273, 0.2253, 0.338], ["Si", 0.1179, 0.7476, 0.5259], ["O", 0.8059, 0.938, 0.7626], ["O", 0.995, 0.9281, 0.4166], ["O", 0.5764, 0.0801, 0.2759], ["Si", 0.0183, 0.1474, 0.8629], ["Al", 0.7, 0.7211, 0.6004], ["O", 0.9138, 0.0726, 0.5982], ["O", 0.1252, 0.2457, 0.5637], ["O", 0.7504, 0.3715, 0.6064], ["O", 0.1576, 0.3287, 0.7352], ["Al", 0.8088, 0.5285, 0.4132], ["O", 0.5274, 0.29, 0.4514], ["O", 0.7415, 0.5307, 0.4739], ["O", 0.2605, 0.0546, 0.6644], ["O", 0.9712, 0.7027, 0.5465], ["O", 0.5103, 0.2602, 0.3201], ["O", 0.96, 0.9989, 0.6856], ["Al", 0.5555, 0.4672, 0.5629], ["O", 0.7665, 0.2194, 0.3297], ["Si", 0.6972, 0.1393, 0.3783], ["Al", 0.34, 0.8424, 0.5838], ["O", 0.7688, 0.1949, 0.4258], ["O", 0.937, 0.2282, 0.4945], ["O", 0.8184, 0.8788, 0.34], ["Al", 0.0668, 0.2579, 0.3745], ["Si", 0.1959, 0.9548, 0.3409], ["O", 0.0853, 0.9608, 0.601], ["O", 0.0642, 0.8381, 0.7469], ["Si", 0.2895, 0.1677, 0.6964], ["O", 0.5293, 0.1439, 0.798], ["O", 0.7486, 0.5532, 0.8642], ["O", 0.7733, 0.0331, 0.2844], ["O", 0.3293, 0.3255, 0.7907], ["Si", 0.7268, 0.7838, 0.7819], ["O", 0.3327, 0.2878, 0.2807], ["O", 0.0661, 0.7473, 0.643], ["O", 0.5563, 0.1354, 0.3759], ["O", 0.7041, 0.436, 0.6907], ["O", 0.8973, 0.0018, 0.8534], ["O", 0.6134, 0.7783, 0.5769], ["Al", 0.663, 0.5733, 0.7014], ["Si", 0.7336, 0.4671, 0.8197], ["O", 0.6461, 0.0183, 0.4927], ["O", 0.2011, 0.8757, 0.3884], ["Al", 0.4682, 0.3678, 0.7607], ["Al", 0.5367, 0.2835, 0.387], ["Al", 0.353, 0.448, 0.517], ["O", 0.4511, 0.0154, 0.717], ["O", 0.9107, 0.2864, 0.584], ["O", 0.8562, 0.1322, 0.716], ["O", 0.1359, 0.8105, 0.4761], ["O", 0.3043, 0.2759, 0.4976], ["O", 0.9269, 0.4983, 0.4305], ["Si", 0.0598, 0.622, 0.6614], ["Al", 0.4145, 0.1791, 0.5107], ["Al", 0.0729, 0.3052, 0.4651], ["O", 0.2554, 0.4838, 0.2489], ["O", 0.7418, 0.1079, 0.8239], ["Al", 0.9376, 0.8765, 0.8425], ["O", 0.3574, 0.7122, 0.6049], ["O", 0.8623, 0.8091, 0.4919], ["O", 0.0814, 0.2013, 0.8123], ["O", 0.3874, 0.9714, 0.6199], ["O", 0.414, 0.2105, 0.7328], ["O", 0.5587, 0.3421, 0.5333], ["Al", 0.1896, 0.3511, 0.6763], ["O", 0.2024, 0.4251, 0.4948], ["H", 0.7783, 0.288, 0.2279], ["H", 0.1699, 0.4604, 0.2425], ["H", 0.4038, 0.5735, 0.2209], ["H", 0.7291, 0.7749, 0.2969], ["H", 0.9199, 0.81, 0.9216], ["H", 0.1717, 0.1165, 0.8856], ["H", 0.8886, 0.2222, 0.8704], ["H", 0.8196, 0.6344, 0.8734]]}, "structure_after_r2scan": {"lattice_angstrom": [[12.271, 0.0, 0.0], [-6.135, 10.627, 0.0], [0.0, 0.0, 28.392]], "sites_fractional": [["Mo", 0.2235, 0.7748, 0.0672], ["Te", 0.8892, 0.4408, 0.0038], ["Te", 0.8884, 0.4408, 0.1309], ["Mo", 0.389, 0.1065, 0.0679], ["Te", 0.0552, 0.7747, 0.0047], ["Te", 0.0557, 0.7743, 0.1304], ["Mo", 0.2235, 0.2747, 0.0679], ["Te", 0.8895, 0.9414, 0.0037], ["Te", 0.8885, 0.941, 0.131], ["Mo", 0.389, 0.6068, 0.0672], ["Te", 0.0572, 0.2753, 0.0046], ["Te", 0.0553, 0.2739, 0.1309], ["Mo", 0.555, 0.9418, 0.066], ["Te", 0.2222, 0.607, 0.0041], ["Te", 0.2231, 0.6081, 0.1306], ["Mo", 0.5562, 0.4417, 0.0678], ["Te", 0.2238, 0.1082, 0.0048], ["Te", 0.2226, 0.1074, 0.1313], ["Mo", 0.7235, 0.7748, 0.067], ["Te", 0.3894, 0.4402, 0.0041], ["Te", 0.3898, 0.4412, 0.1311], ["Mo", 0.8889, 0.107, 0.0672], ["Te", 0.5557, 0.7736, 0.0035], ["Te", 0.5563, 0.777, 0.1294], ["Mo", 0.7233, 0.274, 0.0673], ["Te", 0.388, 0.9415, 0.0033], ["Te", 0.39, 0.9404, 0.1308], ["Mo", 0.8877, 0.6065, 0.0674], ["Te", 0.5558, 0.2742, 0.0046], ["Te", 0.5564, 0.274, 0.131], ["Mo", 0.0555, 0.9422, 0.0676], ["Te", 0.7217, 0.607, 0.0038], ["Te", 0.723, 0.609, 0.1309], ["Mo", 0.0554, 0.4415, 0.0677], ["Te", 0.7236, 0.1086, 0.0032], ["Te", 0.7209, 0.1053, 0.13], ["O", 0.9058, 0.7585, 0.8888], ["O", 0.1533, 0.6294, 0.5318], ["Si", 0.578, 0.3978, 0.4793], ["O", 0.0408, 0.8194, 0.3259], ["O", 0.3132, 0.9777, 0.3108], ["O", 0.8029, 0.661, 0.703], ["O", 0.1275, 0.2152, 0.4235], ["Al", 0.4748, 0.0842, 0.3142], ["Al", 0.9428, 0.9548, 0.6228], ["O", 0.0448, 0.2688, 0.6417], ["O", 0.722, 0.6686, 0.287], ["O", 0.4707, 0.4862, 0.3012], ["Al", 0.1627, 0.1326, 0.5335], ["O", 0.5905, 0.6184, 0.6508], ["O", 0.0712, 0.9544, 0.8199], ["O", 0.5516, 0.4068, 0.6207], ["O", 0.6922, 0.5891, 0.5592], ["O", 0.1612, 0.0948, 0.741], ["Al", 0.9086, 0.6731, 0.7442], ["Si", 0.7632, 0.177, 0.6985], ["Si", 0.8686, 0.3537, 0.6152], ["O", 0.8507, 0.3163, 0.6728], ["Si", 0.5899, 0.5741, 0.2629], ["O", 0.3581, 0.246, 0.3863], ["O", 0.0412, 0.3604, 0.4044], ["O", 0.8474, 0.7888, 0.6102], ["O", 0.3981, 0.4379, 0.5772], ["Si", 0.9879, 0.2019, 0.5912], ["O", 0.0503, 0.0224, 0.4967], ["O", 0.4322, 0.8441, 0.537], ["O", 0.5959, 0.4528, 0.2417], ["Al", 0.5762, 0.7304, 0.6891], ["O", 0.2862, 0.0653, 0.4576], ["Al", 0.7851, 0.0877, 0.4681], ["O", 0.6856, 0.9918, 0.3661], ["Al", 0.9107, 0.8232, 0.3648], ["O", 0.5917, 0.4109, 0.7865], ["Al", 0.8161, 0.4174, 0.7227], ["Al", 0.2544, 0.9094, 0.4447], ["O", 0.7443, 0.2512, 0.7448], ["O", 0.2732, 0.9813, 0.7789], ["O", 0.4282, 0.71, 0.6894], ["Al", 0.4918, 0.0469, 0.6589], ["Al", 0.2412, 0.9894, 0.6021], ["O", 0.9606, 0.5582, 0.7079], ["O", 0.7276, 0.3273, 0.8335], ["O", 0.4832, 0.4375, 0.7061], ["O", 0.833, 0.9791, 0.4537], ["Si", 0.8053, 0.0016, 0.3352], ["O", 0.1624, 0.0539, 0.3442], ["O", 0.831, 0.7446, 0.7958], ["O", 0.8037, 0.2327, 0.2374], ["O", 0.0955, 0.1183, 0.9011], ["Si", 0.1308, 0.9479, 0.7711], ["Al", 0.3033, 0.4059, 0.2883], ["O", 0.6159, 0.6717, 0.741], ["O", 0.9826, 0.4967, 0.6181], ["Al", 0.0444, 0.7074, 0.3681], ["O", 0.8867, 0.6668, 0.3848], ["Al", 0.4603, 0.7199, 0.5525], ["O", 0.3715, 0.5978, 0.5141], ["Si", 0.3125, 0.6252, 0.6559], ["O", 0.945, 0.2059, 0.8856], ["Al", 0.6751, 0.1882, 0.8037], ["O", 0.6989, 0.8771, 0.6771], ["O", 0.4699, 0.0698, 0.5216], ["O", 0.1935, 0.836, 0.5645], ["O", 0.1684, 0.582, 0.4397], ["Al", 0.4236, 0.433, 0.6444], ["O", 0.6607, 0.4105, 0.3835], ["O", 0.2808, 0.2668, 0.6675], ["O", 0.1996, 0.3142, 0.3346], ["Al", 0.2193, 0.5641, 0.4935], ["Si", 0.4111, 0.0644, 0.7562], ["O", 0.3918, 0.9048, 0.4538], ["Al", 0.9824, 0.7729, 0.5995], ["Al", 0.8076, 0.6474, 0.513], ["O", 0.6498, 0.087, 0.6658], ["Si", 0.9273, 0.9279, 0.4645], ["O", 0.6524, 0.797, 0.8241], ["O", 0.9374, 0.1212, 0.3504], ["O", 0.5422, 0.6472, 0.2289], ["Al", 0.4857, 0.3446, 0.2796], ["Al", 0.7465, 0.961, 0.82], ["Si", 0.724, 0.1347, 0.2793], ["Si", 0.1711, 0.2302, 0.7719], ["O", 0.0674, 0.5817, 0.3595], ["Si", 0.8233, 0.9728, 0.7055], ["O", 0.5136, 0.1948, 0.6469], ["O", 0.2847, 0.1067, 0.5576], ["O", 0.5023, 0.4734, 0.4929], ["Si", 0.0462, 0.4999, 0.4075], ["O", 0.8284, 0.5161, 0.7749], ["Si", 0.4918, 0.9651, 0.4966], ["Al", 0.2524, 0.1838, 0.4368], ["Si", 0.6235, 0.3336, 0.6395], ["O", 0.1813, 0.6136, 0.6721], ["O", 0.3, 0.4829, 0.6559], ["Al", 0.266, 0.209, 0.3341], ["Si", 0.1042, 0.7276, 0.5243], ["O", 0.7922, 0.9173, 0.761], ["O", 0.9812, 0.9077, 0.4147], ["O", 0.5724, 0.071, 0.2741], ["Si", 0.0022, 0.1255, 0.863], ["Al", 0.6869, 0.7009, 0.5988], ["O", 0.8986, 0.0519, 0.5963], ["O", 0.1119, 0.2244, 0.5622], ["O", 0.7367, 0.3514, 0.6043], ["O", 0.1396, 0.3044, 0.7337], ["Al", 0.7979, 0.5116, 0.411], ["O", 0.5128, 0.2693, 0.4496], ["O", 0.7289, 0.5121, 0.472], ["O", 0.2441, 0.0332, 0.6625], ["O", 0.9573, 0.6823, 0.5448], ["O", 0.4945, 0.2395, 0.3175], ["O", 0.9456, 0.9791, 0.6836], ["Al", 0.5419, 0.4471, 0.5606], ["O", 0.7577, 0.2108, 0.3302], ["Si", 0.6863, 0.1249, 0.377], ["Al", 0.3258, 0.8223, 0.5821], ["O", 0.7529, 0.1763, 0.4257], ["O", 0.9251, 0.2079, 0.4923], ["O", 0.8167, 0.8745, 0.3371], ["Al", 0.0656, 0.2496, 0.3714], ["Si", 0.1854, 0.9374, 0.3388], ["O", 0.0715, 0.9407, 0.5993], ["O", 0.0494, 0.8173, 0.7451], ["Si", 0.2719, 0.1451, 0.6951], ["O", 0.5151, 0.1234, 0.7953], ["O", 0.7236, 0.5343, 0.8599], ["O", 0.772, 0.0319, 0.2821], ["O", 0.3143, 0.3037, 0.7883], ["Si", 0.7133, 0.7631, 0.7804], ["O", 0.3194, 0.2679, 0.2758], ["O", 0.0522, 0.7262, 0.6412], ["O", 0.5437, 0.1173, 0.374], ["O", 0.6895, 0.4144, 0.6886], ["O", 0.8828, 0.98, 0.8516], ["O", 0.5995, 0.7572, 0.5753], ["Al", 0.6478, 0.551, 0.6998], ["Si", 0.7168, 0.4466, 0.8174], ["O", 0.6328, 0.9974, 0.4914], ["O", 0.1891, 0.8582, 0.3866], ["Al", 0.4521, 0.3462, 0.758], ["Al", 0.5238, 0.2654, 0.3843], ["Al", 0.3394, 0.4281, 0.5149], ["O", 0.4334, 0.9933, 0.7147], ["O", 0.8973, 0.2663, 0.5819], ["O", 0.8421, 0.1119, 0.7145], ["O", 0.123, 0.7913, 0.4746], ["O", 0.2915, 0.2572, 0.4954], ["O", 0.9168, 0.483, 0.4294], ["Si", 0.0454, 0.6009, 0.6599], ["Al", 0.4026, 0.1601, 0.508], ["Al", 0.0603, 0.2859, 0.4624], ["O", 0.2787, 0.4971, 0.2502], ["O", 0.7246, 0.0851, 0.8208], ["Al", 0.9235, 0.8541, 0.8428], ["O", 0.3442, 0.6924, 0.6032], ["O", 0.8495, 0.7894, 0.4905], ["O", 0.0685, 0.1803, 0.8125], ["O", 0.3729, 0.9512, 0.6182], ["O", 0.3978, 0.1886, 0.7304], ["O", 0.5469, 0.3226, 0.5312], ["Al", 0.1739, 0.3296, 0.675], ["O", 0.1888, 0.4056, 0.493], ["H", 0.7862, 0.2993, 0.2307], ["H", 0.2018, 0.4853, 0.237], ["H", 0.4519, 0.6148, 0.228], ["H", 0.739, 0.7517, 0.2975], ["H", 0.9512, 0.7794, 0.9182], ["H", 0.1623, 0.1054, 0.8902], ["H", 0.8706, 0.1996, 0.8712], ["H", 0.7957, 0.607, 0.8743]]}, "definitions": "The barrier for holes is the channel's valence edge less the insulator's, and that for electrons is the insulator's conduction edge less the channel's. By our own rule, the glass's valence edge passes over one filled level for every 20 anions, which in oxides usually puts it 0.2 to 0.7 eV under the highest, and with nitrogen can put it further. Its conduction edge passes over up to as many empty levels that are spread over fewer than ten atoms.", "run_times": ["r²SCAN and HSE06 on the channel in our DFT code, 2 runs (3 to 12 atoms): 17 to 235 s each on 16 vCPUs (AMD EPYC, Intel Xeon).", "melt, quench and vibrations of the glass with PET-MAD, 6 runs (116 atoms): 2,317 to 2,415 s each on 4 vCPUs (AMD EPYC).", "r²SCAN relaxation of the glass in our DFT code, 6 runs (116 atoms): 118 to 211 s each on 16 vCPUs (AMD EPYC, Intel Xeon).", "levels of the glass in our DFT code, once with HSE06 and twice with dielectric-dependent PBE0, 6 runs (116 atoms): 167 to 314 s each on 16 vCPUs (AMD EPYC, Intel Xeon).", "melt and quench of the film with PET-MAD, 16 runs (174 atoms): 2,805 to 3,688 s each on 4 vCPUs (AMD EPYC).", "relaxation of the sheet on the film with PET-MAD and D3, 16 runs (210 atoms): 420 to 1,103 s each on 4 vCPUs (AMD EPYC, Intel Xeon).", "r²SCAN+rVV10 relaxation of the stack in our DFT code, 16 runs (210 atoms): 87 to 347 s each on 16 vCPUs (AMD EPYC, Intel Xeon)."]}